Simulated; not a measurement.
{"series": "The ions of Si(NH2)3X, in the gas", "what_changes": "the ligand X", "about": "These values are gathered from the members' own records, and the series may have further members that aren't given here. A pair of members is compared in the methods that have both. The methods disagree on it if two put it in opposite orders, each by more than any stated margin, and it's otherwise too close to tell if one is within that margin. Signs are counted likewise. A percentage is null where the mean size is within the margin. Agreement between methods doesn't show that they're right.", "quantities": [{"quantity": "the vertical ionisation energy, in eV", "methods_and_checks": ["Single points in PySCF, in a triple-zeta basis with diffuse functions (quadruple zeta for CCSD(T)), on ωB97X-D3(BJ) structures, with a shared spin–orbit shift and, unless the value is vertical, zero-point energy. A member may never have been made. The check that follows covers only the members that are marked as within it. On 58 measured vertical ionisation energies of main-group molecules (all closed-shell, and mostly halides, hydrides and organics), ωB97M-V is off by a mean of 0.14 eV (1.3%), which passes the limit of 3% that was set beforehand, as do its trends."], "members": [{"member": "SiH(NH2)3 (X = H)", "ωB97M-V": 9.36, "PBE0-D3(BJ)": 8.99, "r²SCAN-D4": 8.73, "B2GP-PLYP-D3(BJ)": 9.26, "CCSD(T)": 9.41}, {"member": "SiMe(NH2)3 (X = Me)", "ωB97M-V": 9.14, "PBE0-D3(BJ)": 8.76, "r²SCAN-D4": 8.48, "B2GP-PLYP-D3(BJ)": 9.04, "CCSD(T)": 9.21}, {"member": "SiF(NH2)3 (X = F)", "ωB97M-V": 9.58, "PBE0-D3(BJ)": 9.23, "r²SCAN-D4": 8.98, "B2GP-PLYP-D3(BJ)": 9.5, "CCSD(T)": 9.67}, {"member": "SiCl(NH2)3 (X = Cl)", "ωB97M-V": 9.58, "PBE0-D3(BJ)": 9.21, "r²SCAN-D4": 8.94, "B2GP-PLYP-D3(BJ)": 9.49, "CCSD(T)": 9.65}, {"member": "Si(NH2)4 (X = NH2, amido)", "ωB97M-V": 9.16, "PBE0-D3(BJ)": 8.71, "r²SCAN-D4": 8.37, "B2GP-PLYP-D3(BJ)": 9.03, "CCSD(T)": 9.32}], "agreement": {"margin": 0.05, "all methods": {"on_each_member's_sign": {"agree": 5, "disagree": 0}, "on_each_pair's_order": {"agree": 8, "disagree": 1, "too_close_to_tell": 1}}, "PBE0-D3(BJ) against ωB97M-V": {"on_each_member's_sign": {"agree": 5, "disagree": 0}, "on_each_pair's_order": {"agree": 8, "disagree": 0, "too_close_to_tell": 2}, "mean_difference": -0.384, "mean_absolute_difference_as_percent_of_the_mean_size": 4.1, "mean_absolute_difference_in_changes_between_members_as_percent_of_their_mean_size": 16.2}, "r²SCAN-D4 against ωB97M-V": {"on_each_member's_sign": {"agree": 5, "disagree": 0}, "on_each_pair's_order": {"agree": 8, "disagree": 0, "too_close_to_tell": 2}, "mean_difference": -0.664, "mean_absolute_difference_as_percent_of_the_mean_size": 7.1, "mean_absolute_difference_in_changes_between_members_as_percent_of_their_mean_size": 31.5}, "B2GP-PLYP-D3(BJ) against ωB97M-V": {"on_each_member's_sign": {"agree": 5, "disagree": 0}, "on_each_pair's_order": {"agree": 8, "disagree": 0, "too_close_to_tell": 2}, "mean_difference": -0.1, "mean_absolute_difference_as_percent_of_the_mean_size": 1.1, "mean_absolute_difference_in_changes_between_members_as_percent_of_their_mean_size": 8.5}, "CCSD(T) against ωB97M-V": {"on_each_member's_sign": {"agree": 5, "disagree": 0}, "on_each_pair's_order": {"agree": 8, "disagree": 0, "too_close_to_tell": 2}, "mean_difference": 0.088, "mean_absolute_difference_as_percent_of_the_mean_size": 0.9, "mean_absolute_difference_in_changes_between_members_as_percent_of_their_mean_size": 18.5}}}, {"quantity": "the adiabatic ionisation energy, in eV", "methods_and_checks": ["Single points in PySCF, in a triple-zeta basis with diffuse functions (quadruple zeta for CCSD(T)), on ωB97X-D3(BJ) structures, with a shared spin–orbit shift and, unless the value is vertical, zero-point energy. A member may never have been made. Each ion has the lowest form that any start reached. Other isomers weren't searched for, and may lie lower. The check that follows covers only the members that are marked as within it. On 34 measured adiabatic ionisation energies of main-group molecules (mostly small hydrides, halides and alkyls, and none of Ga, In, Sn or Zn), ωB97M-V is off by a mean of 0.16 eV (1.6%), which passes the limit of 3% that was set beforehand, as do its trends."], "members": [{"member": "SiH(NH2)3 (X = H)", "ωB97M-V": 8.75, "PBE0-D3(BJ)": 8.49, "r²SCAN-D4": 8.33, "B2GP-PLYP-D3(BJ)": 8.7, "CCSD(T)": 8.86}, {"member": "SiMe(NH2)3 (X = Me)", "ωB97M-V": 8.48, "PBE0-D3(BJ)": 8.21, "r²SCAN-D4": 8.05, "B2GP-PLYP-D3(BJ)": 8.43, "CCSD(T)": 8.6}, {"member": "SiF(NH2)3 (X = F)", "ωB97M-V": 9.04, "PBE0-D3(BJ)": 8.77, "r²SCAN-D4": 8.59, "B2GP-PLYP-D3(BJ)": 8.99, "CCSD(T)": 9.16}, {"member": "SiCl(NH2)3 (X = Cl)", "ωB97M-V": 9.0, "PBE0-D3(BJ)": 8.72, "r²SCAN-D4": 8.55, "B2GP-PLYP-D3(BJ)": 8.94, "CCSD(T)": 9.1}, {"member": "Si(NH2)4 (X = NH2, amido)", "ωB97M-V": 8.48, "PBE0-D3(BJ)": 8.21, "r²SCAN-D4": 8.04, "B2GP-PLYP-D3(BJ)": 8.43, "CCSD(T)": 8.61}], "agreement": {"margin": 0.05, "all methods": {"on_each_member's_sign": {"agree": 5, "disagree": 0}, "on_each_pair's_order": {"agree": 8, "disagree": 0, "too_close_to_tell": 2}}, "PBE0-D3(BJ) against ωB97M-V": {"on_each_member's_sign": {"agree": 5, "disagree": 0}, "on_each_pair's_order": {"agree": 8, "disagree": 0, "too_close_to_tell": 2}, "mean_difference": -0.27, "mean_absolute_difference_as_percent_of_the_mean_size": 3.1, "mean_absolute_difference_in_changes_between_members_as_percent_of_their_mean_size": 2.4}, "r²SCAN-D4 against ωB97M-V": {"on_each_member's_sign": {"agree": 5, "disagree": 0}, "on_each_pair's_order": {"agree": 8, "disagree": 0, "too_close_to_tell": 2}, "mean_difference": -0.438, "mean_absolute_difference_as_percent_of_the_mean_size": 5.0, "mean_absolute_difference_in_changes_between_members_as_percent_of_their_mean_size": 4.9}, "B2GP-PLYP-D3(BJ) against ωB97M-V": {"on_each_member's_sign": {"agree": 5, "disagree": 0}, "on_each_pair's_order": {"agree": 8, "disagree": 0, "too_close_to_tell": 2}, "mean_difference": -0.052, "mean_absolute_difference_as_percent_of_the_mean_size": 0.6, "mean_absolute_difference_in_changes_between_members_as_percent_of_their_mean_size": 1.2}, "CCSD(T) against ωB97M-V": {"on_each_member's_sign": {"agree": 5, "disagree": 0}, "on_each_pair's_order": {"agree": 8, "disagree": 0, "too_close_to_tell": 2}, "mean_difference": 0.116, "mean_absolute_difference_as_percent_of_the_mean_size": 1.3, "mean_absolute_difference_in_changes_between_members_as_percent_of_their_mean_size": 4.3}}}, {"quantity": "the peak of the total cross section for ionisation by electrons, in Å²", "methods_and_checks": ["The binary-encounter-Bethe (BEB) model, on PySCF's Hartree–Fock orbitals with its threshold moved to DFT's ionisation energy, or on G₀W₀'s levels from ωB97X-D3(BJ). Both have core potentials beyond Ne. On 13 measured peak cross sections of main-group molecules (etchants, CO2 and halides of Si, Ga, Ge and Sn), BEB on Hartree–Fock's levels is off by a mean of 1.54 Å² (20.6%), and it misses the limits that were set beforehand (20% in values, 50% in their differences, and 85% of those with the right sign). On those 13, BEB on G₀W₀'s levels is off by 22.7%, and misses the limits too. On 7 more (alcohols, oxides of nitrogen and C2H2), which are too few to judge, the two are off by 12.5% and 20.6%, or 16.1% and 19.5% with a rough value for SiMe4."], "members": [{"member": "SiH(NH2)3 (X = H)", "BEB on Hartree–Fock's levels": 10.9, "BEB on G₀W₀'s levels": 12.1}, {"member": "SiMe(NH2)3 (X = Me)", "BEB on Hartree–Fock's levels": 13.5, "BEB on G₀W₀'s levels": 15.0}, {"member": "SiF(NH2)3 (X = F)", "BEB on Hartree–Fock's levels": 10.8, "BEB on G₀W₀'s levels": 12.1}, {"member": "SiCl(NH2)3 (X = Cl)", "BEB on Hartree–Fock's levels": 13.3, "BEB on G₀W₀'s levels": 14.8}, {"member": "Si(NH2)4 (X = NH2, amido)", "BEB on Hartree–Fock's levels": 13.3, "BEB on G₀W₀'s levels": 14.5}], "agreement": {"BEB on G₀W₀'s levels against BEB on Hartree–Fock's levels": {"on_each_member's_sign": {"agree": 5, "disagree": 0}, "on_each_pair's_order": {"agree": 8, "disagree": 0, "too_close_to_tell": 2}, "mean_difference": 1.34, "mean_absolute_difference_as_percent_of_the_mean_size": 10.8, "mean_absolute_difference_in_changes_between_members_as_percent_of_their_mean_size": 11.5}}}, {"quantity": "the mean static electronic polarisability, in Å³", "methods_and_checks": ["ωB97M-V without its VV10 term, in PySCF, with all electrons in x2c-TZVPPall and diffuse functions. The polarisability is the electronic part alone, from the dipole in small static fields. The check that follows covers only the members that are marked as within it. On 16 measured polarisabilities (of hydrides, halides, three metallocenes and OsO4), ωB97M-V is off by a mean of 0.31 Å³ (3.6%), which passes the limit of 6% that was set beforehand, as do its trends."], "members": [{"member": "SiH(NH2)3 (X = H)", "ωB97M-V": 8.01}, {"member": "SiMe(NH2)3 (X = Me)", "ωB97M-V": 9.71}, {"member": "SiF(NH2)3 (X = F)", "ωB97M-V": 7.54}, {"member": "SiCl(NH2)3 (X = Cl)", "ωB97M-V": 9.62}, {"member": "Si(NH2)4 (X = NH2, amido)", "ωB97M-V": 9.05}]}]}